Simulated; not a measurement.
{"formula": "CaOBr2", "space_group": "Cm", "property": "effective masses", "method": {"name": "r²SCAN without spin–orbit coupling or phonons, as the bare bands' conductivity masses, averaged over each edge's carriers at 300 K", "program": "The DFT code and BoltzTraP2 26.3.1", "known_error": "In our tests against HSE06 with spin–orbit coupling, r²SCAN's mean masses were 8% off for the electrons of 12 semiconductors and 13% off for the holes of nine, which were mostly too light."}, "notes": ["The layers lie in the ab plane.", "A carrier's mass is the harmonic mean over directions.", "The distance to the next band is the least at one k-point, among the states within 0.1 eV of the edge.", "Coordinates of k are in the reciprocal axes of the conventional cell.", "The remaining notes are on the crystal's structure and ground state.", "The gap of a halide in r²SCAN is typically 25 to 35% too narrow, by our tests."], "values": {"electron_mass_mₑ": 0.67, "electron_masses_by_direction_mₑ": {"at 7° from [101]": 0.28, "along b": 1.6, "at 15° from [10−1]": 4.3}, "electron_mass_within_layers_mₑ": 1.5, "electron_density_of_states_mass_mₑ": 1.2, "effective_density_of_conduction_states_at_300_K_per_cm3": 3.3e+19, "conduction_bottom_at": "zone-boundary point k = (0, 0, 0.5)", "distance_to_the_next_conduction_band_eV": 3.15, "hole_mass_mₑ": 1.6, "hole_masses_by_direction_mₑ": {"along b": 0.92, "at 2° from [101]": 1.4, "at 10° from [10−1]": 7.1}, "hole_mass_within_layers_mₑ": 1.5, "hole_density_of_states_mass_mₑ": 2.0, "effective_density_of_valence_states_at_300_K_per_cm3": 7.1e+19, "valence_top_at": "Γ", "distance_to_the_next_valence_band_eV": 0.19}, "structure": {"cell": {"a": 6.794, "b": 4.005, "c": 7.706, "beta": 112.81}, "sites": [["Ca", "2a", 0, 0, 0], ["O", "2a", 0.299, 0, 0.9071], ["Br", "2a", 0.1039, 0, 0.6545], ["Br", "2a", 0.7747, 0, 0.2597]], "relaxed_in": "r²SCAN", "starting_structure": "a calculated one from the Open Quantum Materials Database"}, "ground_state": {"method": "r²SCAN", "program": "dft", "energy_above_hull_meV_per_atom": 37, "magnetic_order": "none"}, "run_times": {"this_property": ["r²SCAN single point with band energies, 5 runs (4 atoms, 96 k-points): from 17 s (bands at 289 k-points) to 27 s (bands at 320 k-points) on 4 vCPUs (Intel Xeon), summing to 1.9 min.", "BoltzTraP2, band interpolation and Boltzmann transport (4 atoms, 3 bands, 657 irreducible k-points): 11 s on 4 vCPUs (AMD EPYC).", "Together these used 8.5 vCPU-minutes."]}}